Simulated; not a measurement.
{"formula": "PdSiS", "space_group": "Pca2_1", "property": "electric field gradients and quadrupole couplings", "method": {"name": "r²SCAN", "program": "dft", "known_error": "In our tests on 74 crystals, 83 quadrupole couplings of various elements lay typically 10% from the measured ones, and within 25% four times in five, though small ones can be far off."}, "notes": ["The gradients are for atoms at rest. Vzz is the tensor's principal value of largest size. A coupling is the size of eQVzz/h, for the isotope's tabulated quadrupole moment Q (Stone, IAEA, INDC(NDS)-0833, 2021)."], "values": {"sites": {"Pd": {"Vzz_1e21_V_per_m2": null}, "Si": {"Vzz_1e21_V_per_m2": 1.62, "asymmetry": 0.42}, "S": {"Vzz_1e21_V_per_m2": 3.32, "asymmetry": 0.08, "Vzz_axis": "towards a neighbouring Si", "isotope": "33S", "quadrupole_coupling_size_MHz": 5.57, "highest_NQR_line_MHz": 2.79}}}, "structure": {"cell": {"a": 5.803, "b": 5.93, "c": 5.735}, "sites": [["Pd", "4a", 0.0128, 0.2396, 0], ["Si", "4a", 0.1024, 0.1325, 0.3948], ["S", "4a", 0.1123, 0.6414, 0.1029]], "relaxed_in": "r²SCAN", "starting_structure": "a calculated one from the Alexandria database"}, "ground_state": {"method": "r²SCAN", "program": "dft", "energy_above_hull_meV_per_atom": 154, "magnetic_order": "none"}, "notes_on_the_results": {"notes": ["In 10²¹ V/m², Vzz comes out as −3.9 (asymmetry 0.44) at Pd. That isn't given as a value, since it's what is left of large parts that cancel, on which our codes have disagreed.", "Among the atoms of S, Vzz lies along 4 different directions.", "By Löwdin's projections, S's p orbital along the axis of Vzz holds 1.40 electrons, and the two across it 1.60 each on average. These counts move charge from anions to cations, so they compare only between sites with like neighbours, and to about 0.03 electron. In our tests an imbalance of under 0.2 electron followed the gradient poorly.", "The remaining notes are on the crystal's structure and ground state.", "At its size, the gap in r²SCAN is typically 20 to 40% too narrow, by our tests, and can be under half the real one."]}, "run_times": {"this_property": ["r²SCAN single point with electric field gradients (12 atoms, 200 k-points): 24 s on 4 vCPUs (Intel Xeon).", "r²SCAN single point (12 atoms, 200 k-points): 28 s on 4 vCPUs (Intel Xeon).", "Together these used 3.5 vCPU-minutes."]}}